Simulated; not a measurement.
{"film": "amorphous In–Ga oxide (In:Ga = 1:5)", "defect": "one Cl in place of an O", "series": "Cl atoms in place of O in amorphous In–Ga oxide (In:Ga = 1:5), from site to site", "method": "Plane-wave PAW DFT in our DFT code, at the one k-point (¼, ¼, ¼) and at the film's own fixed lattice. r²SCAN found the structures, with the middle of a smooth cutoff at 330 eV in the searches and then at 540 eV. HSE06, DD-PBE0 and HISS are single points at those structures, at 510 eV. DD-PBE0 has 1/ε∞ = 0.298 of exact exchange, by the film's calculated ε∞, and HISS is a double range-separated hybrid. An even number of electrons was relaxed without spin, and then tested for a lower magnetic state in r²SCAN, but not in the hybrids. \"HSE06, relaxed\" is no single point, but has each structure converged again in HSE06. At each charge DFT relaxed starting structures about the site. Where a first round of those gave a form of the wanted sort, with an even number of electrons, a learned potential proposed more. The lowest form of that sort was taken, which needn't be the lowest in the cell. Where hops were searched, it then settled, step by step, into any lower minimum that it reaches with its charge kept, either over less than 0.2 eV or, if that minimum is no hop away, by a way no higher than its lowest hop. The film wasn't annealed about it. At +1 it's the ion Cl⁻ at the chosen O's site, or within 2.5 Å of it. At −1, r²SCAN searched for a form that traps two further electrons on metals, of which one lies within 4.2 Å of that site or of the ion. Where there is none, or the level (+1/−1) lies over the conduction edge, it's a shallow donor as far as this search shows, and any such trap is at most metastable. Its starts had the ion at or beside its site, so that form and level are for an ion that has had no time to diffuse away. Parting into a neutral vacancy and a distant ion is often lower, and is estimated apart, where both were calculated. That adds the vacancy's formation energy to that of the added ion that is its cell's lowest in r²SCAN, with no interaction or barrier. Charge 0 wasn't searched, since all three traps of one electron that we tested gave it to the band in a larger cell. A formation energy has the Fermi level at the same method's conduction edge, counts Cl from ½Cl₂ and O from ½O₂ at rest, and has Kumagai and Oba's correction for a charge's images. A level (q/q′) is the Fermi level at which those charges' lowest forms tie. Unless they say otherwise, levels are counted from the same method's conduction edge in the perfect cell, with its atoms at rest, so a positive one is in the band. The valence edge is that cell's highest filled level, and a level under it means that the holes would rather be in the band. Two charges' forms may lie at different places, and what is calculated from both then includes the energy of that move. The edges are from a 2×2×2 mesh through Γ. Electrons that spread over more than a quarter of the atoms are the band's, and give no value. Atoms' charges and spins, lengths and harmonic wavenumbers are r²SCAN's, the last with all but the defect's own atoms held. A free energy adds the ideal gases, those atoms' modes and an O₂'s spin states, less the chosen O's three modes for each O of the film that those atoms include or replace, and no other change in the film's vibrations or edges. To see whether the glass itself had relaxed, each of r²SCAN's forms was undone and relaxed, which can miss a gain. A form one hop away wasn't, and may include one. It's the end of a hop that was recorded, and others may end lower. In, Ga and Zn count as bonded to O, F or N within 2.65, 2.35 and 2.5 Å, and to Cl within 0.35 more. Two anions are bonded within 2.1 Å, or 2.3 with Cl. A metal's count of O leaves out an added O₂. Its bond to O is broken or made if it passes that length by 0.15 Å on both sides. Coordinates are in Å from the middle of the defect's anions, or from the O that has most of a lone hole, as are a form's distances to the chosen site and to other forms. The film's change leaves out any atom that is added or taken out, with its bonds.", "film's_making": "The film is modelled by 8 cubic, periodic and stoichiometric cells of 180 atoms, with no surface and no hydrogen of their own. A learned potential cooled each from a melt, at 10 K/ps from 1,900 to 700 K, at no pressure. r²SCAN relaxed the cells to zero pressure, though a cube keeps a shear stress of about 1 GPa, and aged them: it put a vacancy (neutral, and +2) or a proton at each O, or a hydride beside each metal atom, relaxed, undid that and relaxed again, and kept any form that was over 0.04 eV lower with no O–O or metal–metal bond. A wider search can still find lower ones. A sputtered or ALD film isn't made so, and its structure may differ.", "known_errors": "At 30 sites of ten such defects in three compositions, r²SCAN's search was repeated with up to twice the starts and other random shakes. Of their 55 forms, 51 kept their energy within 0.05 eV. The other four differed by 0.3 to 0.5 eV (20 to 35% of r²SCAN's mean gap), two each way, so a search can miss a lower form. The two that fell were among the five traps beside F or Cl, so the level (+1/−1) may well be too high, there by 0.15 eV. In cells four times as large, relaxed again in r²SCAN at the lower cutoff and with no new search, 55 formation energies moved by 0.13 eV, and 39 levels by 0.12 (root mean squares; both about 9% of that gap). Those of charged added O, of two holes and of two trapped electrons moved by up to 0.5. At the same structures, 16 r²SCAN levels differed in VASP by 0.04 eV, and 47 formation energies by 0.08 (root mean squares; 3 and 6% of that gap). At 15 sites this defect's formation energy at +1 was higher there, by 0.13 eV (9%) on average, for a reason that we haven't traced. From each method's conduction edge, 27 two-electron levels of added O, and of N, F or Cl in an O's place, lay on average 0.60 eV higher in r²SCAN than in the RPA with G₀W₀'s edge, and 0.42 higher in HSE06 (20 and 14% of G₀W₀'s gap). DD-PBE0's and HISS's differed from the RPA's by 2 and 4% of it (root mean squares).", "lab_check": "No energy or level of this defect in an amorphous film was compared with a measurement, so those and their trends with composition are unchecked. In crystals, the enthalpies of making ZnCl₂, GaCl₃ and InCl₃ from their metals' oxides and Cl₂, with O₂ given off, were compared with measured ones, at 298 K and with r²SCAN's harmonic modes. HSE06's were 0.06 eV off for each Cl (a root mean square; 25% of these small enthalpies), within our bar of 0.2 eV, r²SCAN's 28%, DD-PBE0's 24% and HISS's 9%. HSE06's changes between metals were off by 12% of the measured changes, within our bar of 50%. None has dispersion, which would lower these open crystals, so errors may cancel there. HSE06's gap of amorphous InGaZnO₄ is 21% under measured ones, and DD-PBE0's and HISS's are 8 to 9% over.", "cell": {"atoms": "In12 Ga60 O108", "side_Å": 12.96, "film's_density_g/cm³": 5.5}, "site": "cell 5, site 147 (Ga3), an O that was chosen at random, apart from its cell's others", "that_O_in_the_perfect_film": {"its_metals_(and_how_many_O_each_has)": "Ga at 1.85 Å (4 O), Ga at 1.90 Å (5 O), Ga at 1.91 Å (5 O)", "Bader_charge_e": -1.32, "electron's_potential_energy_over_the_mean_at_O_eV": -0.59, "atoms_within_3.5_Å_of_it_xyz": "O 0.00 0.00 0.00; Ga -1.01 -1.36 -0.75; Ga -0.53 1.81 -0.25; Ga 1.11 -0.53 1.45; O 1.93 -1.97 0.48; O -1.78 1.98 1.10; O 0.88 0.95 2.59; O 0.70 -0.55 -2.78; O -2.03 -0.57 -2.03; O -0.05 -1.62 2.53; O 0.89 2.22 -1.92; Ga 1.94 0.77 -2.26; O 0.78 2.93 0.56; O -0.23 -2.86 -1.49; O -1.55 2.39 -1.68; O -2.19 -2.56 0.08; O 3.24 0.13 -1.11"}, "cell's_gap_eV": {"r²SCAN": 2.15, "HSE06": 3.26, "DD-PBE0": 4.45, "HISS": 4.27, "HSE06, relaxed": 3.32}, "calculated_static_permittivity_in_the_correction": 11.8, "charges": [{"charge": "+1", "starting_structures": "35", "it_is": "a chloride ion", "its_anions": [{"atom": "Cl", "its_metals_(and_how_many_O_each_has)": "Ga at 2.19 Å (3 O), Ga at 2.37 Å (4 O), Ga at 2.63 Å (5 O)", "Bader_charge_e": -0.59}], "from_the_chosen_site_Å": 0.59, "film's_change": {"furthest_move": "Ga by 1.23 Å", "move_over_0.5_Å": "2 Ga and 2 O", "bonds_broken": "5 Ga–O", "bonds_made": "6 Ga–O"}, "atoms_within_3.5_Å_xyz": "Cl 0.00 0.00 0.00; Ga -0.71 -1.40 -1.53; Ga -0.21 2.24 -0.75; Ga 2.56 0.03 0.59; O 1.58 1.01 1.90; O -1.43 2.48 0.62; O 0.70 -1.37 2.65; O 2.39 -1.96 0.18; O -1.75 -0.39 -2.57; O -1.79 -2.54 -0.53; O 1.22 3.10 0.16; O 0.92 -0.40 -3.19; O 3.11 0.07 -1.26; O -3.32 0.46 0.23; O 1.08 2.26 -2.31; O 0.39 -2.70 -2.14", "its_own_atoms'_wavenumbers_cm⁻¹": [354, 233, 154], "formation_energy_eV": {"r²SCAN": 3.25, "HSE06": 3.52, "DD-PBE0": 3.96, "HISS": 3.89, "HSE06, relaxed": 3.57}, "of_which_the_images'_correction_in_r²SCAN_eV": 0.07, "to_add_for_a_free_energy_eV": {"against": "1 bar of Cl₂ and 0.2 bar of O₂", "100 °C": -0.04}}, {"charge": "−1", "starting_structures": "48, of which 26 shared their charge with a band, or had no bond to hold it", "it_is": "a chloride ion, with two electrons trapped near it", "its_anions": [{"atom": "Cl", "its_metals_(and_how_many_O_each_has)": "Ga at 2.14 Å (3 O), Ga at 2.52 Å (5 O)", "Bader_charge_e": -0.61}], "trapped_electrons": {"of_the_highest_filled_level": "Ga with 3 O has 22% (and gains 0.68 e), Ga with 3 O has 19% (and gains 0.55 e)", "closest_of_those_metals": "Ga–Ga at 2.40 Å, against 3.24 in the perfect film"}, "from_the_chosen_site_Å": 0.5, "film's_change": {"furthest_move": "O by 2.45 Å", "move_over_0.5_Å": "4 O and 2 Ga", "bonds_broken": "6 Ga–O", "bonds_made": "1 In–O and 8 Ga–O"}, "atoms_within_3.5_Å_xyz": "Cl 0.00 0.00 0.00; Ga -0.74 -1.44 -1.40; Ga 2.45 0.02 0.57; O 1.56 0.99 1.94; Ga -0.77 2.76 0.02; O 2.37 -1.99 0.15; O -1.79 -0.47 -2.50; O 0.65 -1.42 2.69; O -1.84 -2.62 -0.48; O 1.12 3.04 0.16; O 0.91 -0.39 -3.15; O 3.11 0.05 -1.26; O -3.40 0.49 0.35; O -1.27 2.67 -1.78; Ga -1.06 2.30 2.36; O 0.32 -2.72 -2.12", "its_own_atoms'_wavenumbers_cm⁻¹": [377, 188, 108], "trapped_electrons'_Kohn–Sham_level_from_the_conduction_edge_eV": {"r²SCAN": -0.67, "HSE06": -1.32, "DD-PBE0": -2.36, "HISS": -1.94, "HSE06, relaxed": -1.38}, "formation_energy_eV": {"r²SCAN": 4.52, "HSE06": 4.56, "DD-PBE0": 4.14, "HISS": 4.55, "HSE06, relaxed": 4.52}, "of_which_the_images'_correction_in_r²SCAN_eV": 0.12, "to_add_for_a_free_energy_eV": {"against": "1 bar of Cl₂ and 0.2 bar of O₂"}}], "between_the_charges'_forms_in_r²SCAN_Å": {"+1 and −1": 0.1}, "levels_from_the_conduction_edge_eV": {"(+1/−1)": {"r²SCAN": 0.63, "HSE06": 0.52, "DD-PBE0": 0.09, "HISS": 0.33, "HSE06, relaxed": 0.48}}, "stablest_of_these_charges_at_the_conduction_edge,_before_any_hop": {"r²SCAN": "+1", "HSE06": "+1", "DD-PBE0": "+1", "HISS": "+1", "HSE06, relaxed": "+1"}, "those_methods_agree_on_it": true, "formation_energy_of_this_site's_bare_vacancy,_before_any_settling_elsewhere,_by_charge_eV": {"+2": {"r²SCAN": 4.62, "HSE06": 4.94, "DD-PBE0": 6.04, "HISS": 6.15, "HSE06, relaxed": 5.05}, "0": {"r²SCAN": 4.56, "HSE06": 4.4, "DD-PBE0": 4.5, "HISS": 4.8, "HSE06, relaxed": 4.4}}, "energy_of_filling_it_from_½Cl₂,_with_electrons_at_the_conduction_edge_eV": {"from charge 0 to +1": {"r²SCAN": -1.3, "HSE06": -0.87, "DD-PBE0": -0.53, "HISS": -0.91, "HSE06, relaxed": -0.83}, "from charge +2 to +1": {"r²SCAN": -1.37, "HSE06": -1.41, "DD-PBE0": -2.07, "HISS": -2.26, "HSE06, relaxed": -1.48}}, "notes": ["At charge +1, the film doesn't go back once the defect is undone, but in r²SCAN stays 0.35 eV over where it began.", "At charge −1, the film doesn't go back once the defect is undone, but in r²SCAN stays 0.32 eV over where it began.", "In r²SCAN, HSE06, DD-PBE0, HISS and relaxed HSE06 it's a shallow donor here, unless the ion can leave its site behind, and this form at −1 is at most metastable."], "note_on_the_runs": "A run of rough relaxations has up to four, with the time of all and the steps of the longest.", "run_times": ["rough r²SCAN relaxations of a search, in our DFT code, 39 runs (180 atoms): 158 to 3,849 s each on 4 vCPUs (AMD EPYC, Intel Xeon).", "relaxations with a learned potential, and not DFT (180 atoms): 7 s on one shared H100.", "r²SCAN relaxation and single point, in our DFT code, 5 runs (180 atoms): 178 to 730 s each on 8 vCPUs (AMD EPYC, Intel Xeon).", "single points in HSE06, DD-PBE0, HISS, with the search for lower states, in our DFT code, 3 runs (180 atoms): 40 to 44 s each on one H100.", "HSE06 relaxation and single point, in our DFT code, 3 runs (180 atoms): 22 to 23 s each on one H100.", "r²SCAN force constants by finite differences, in our DFT code, 3 runs (180 atoms): 284 to 602 s each on 8 vCPUs (AMD EPYC, Intel Xeon).", "the molecule Cl₂ in each method, with its modes, in our DFT code (2 atoms): 158 s on 8 vCPUs (AMD EPYC).", "the molecule O₂ in each method, in our DFT code (2 atoms): 52 s on one H200.", "rough r²SCAN relaxations of a search, in our DFT code (180 atoms): 43 s on 8 vCPUs (AMD EPYC).", "single points in r²SCAN, HSE06, DD-PBE0, HISS, with the search for lower states, in our DFT code (180 atoms): 133 s on one H100.", "single points in HSE06, with the search for lower states, in our DFT code (180 atoms): 40 s on one H100."]}